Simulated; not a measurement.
{"formula": "In3PO4", "space_group": "P6_3", "property": "lattice thermal conductivity", "of": {"temperature_K": 300}, "method": {"name": "the phonons' Boltzmann equation with three-phonon, four-phonon and isotope scattering, and wave-like tunnelling between branches, on forces from r²SCAN", "program": "The DFT code, phono3py 4.13 and FourPhonon 1.3, with our own scripts for the force constants", "known_error": "In our tests near 300 K, some in PBEsol, crystals that were too anharmonic for this method or had imaginary modes came out at 0.3 to 4 times the measured value."}, "notes": ["The crystal is taken as perfectly ordered, and any mixing of its elements on one kind of site, as in a solid solution, would usually lower the conductivity, and greatly if their masses differ widely.", "Wavevectors q are in the reciprocal axes of the conventional cell.", "The remaining notes are on the crystal's structure and ground state.", "The gap of an oxide of Zn, Cd, In or tetravalent Sn in r²SCAN is often half the real one."], "caution": "Some of these results are doubtful; see the notes after them.", "structure": {"cell": {"a": 8.324, "c": 4.835}, "sites": [["In", "6c", 0.0871, 0.351, 0], ["P", "2b", "1/3", "2/3", 0.5107], ["O", "2b", "1/3", "2/3", 0.1896], ["O", "6c", 0.1319, 0.5513, 0.6177]], "relaxed_in": "r²SCAN", "starting_structure": "a calculated one, made by putting other elements into a structure from the Materials Project or the Crystallography Open Database and relaxing it with the learned potential PET-OMat"}, "values": {"conductivity_W_per_m_K": null}, "ground_state": {"method": "r²SCAN", "program": "dft", "energy_above_hull_meV_per_atom": 51, "magnetic_order": "none"}, "notes_on_the_results": {"notes": ["The conductivity isn't settled, since at 300 K the calculated widths of its phonons are on average 13.6% of their frequencies, and we trust this perturbation theory only up to 8%. Without four-phonon scattering, whose calculated rates are unsure once they are so high, the mean width would be 9.1%. The fitted force constants give no imaginary phonon.", "The solution itself came to 0.54 W/(m K), as a mean over directions. That and the figures below may be far off, and count as no values. In our tests, crystals that were too anharmonic mostly came out at 0.4 to 0.9 times their measured conductivities, but CuI at 4 times. The force constants were fitted to the forces in 86 randomly displaced supercells, with Born charges found by perturbation theory with r²SCAN.", "By direction, the solution came to 0.47 W/(m K) in the plane of a and b, and 0.68 along c.", "The heat capacity is 1.78 MJ/(m³ K). In displacements as large as classical thermal motion's, the cubic forces are 16% of the harmonic ones. The strongest bonds set that figure, which says little of a loosely held atom. Over all the modes, most of which carry little heat, the phonons' widths are on average 13.6% of their frequencies, and would be 9.1% without four-phonon scattering. Four-phonon collisions make 22% of the scattering of those that carry the heat.", "Half of the heat is carried by phonons below 22 cm⁻¹, and nine tenths below 188, in a spectrum that reaches 1010 and whose widest gap runs from 568 to 909. Half is carried by free paths of over 14 nm, in modes that hold 0.30% of the heat capacity. Half is carried by phonons that are faster than 1.6 km/s, and half by those that live longer than 5.9 ps. These medians follow whichever modes still carry the heat, so more scattering can raise them.", "By frequency, in steps of 100 cm⁻¹ from zero, the shares of the heat are 86, 5, 2, 0, 1 and 5%, with 1% above 600. By branch, counted from the lowest at each wavevector, the first 6 carry 27, 23, 29, 1, 1 and 1%, and the other 42 together 18%.", "These are the 8 modes with the largest shares of the heat on this mesh of 539 wavevectors, each with its number of equivalent wavevectors, its frequency, speed and lifetime, and their joint share: branch 3 at q = (1/7, 0, 0), ×6, 17 cm⁻¹, 2.5 km/s, 17 ps, 10.1%; branch 3 at q = (1/7, 0, 1/11), ×12, 26 cm⁻¹, 2.8 km/s, 6.1 ps, 8.0%; branch 3 at q = (0, 0, 1/11), ×2, 19 cm⁻¹, 3.0 km/s, 22 ps, 7.0%; branch 1 at q = (1/7, 0, 0), ×6, 11 cm⁻¹, 1.5 km/s, 29 ps, 6.6%; branch 1 at q = (1/7, 0, 1/11), ×12, 15 cm⁻¹, 1.6 km/s, 14 ps, 6.2%; branch 2 at q = (1/7, 0, 0), ×6, 13 cm⁻¹, 1.9 km/s, 15 ps, 5.7%; branch 2 at q = (1/7, 0, 1/11), ×12, 16 cm⁻¹, 1.6 km/s, 9.7 ps, 4.5%; branch 2 at q = (0, 0, 1/11), ×2, 13 cm⁻¹, 1.9 km/s, 17 ps, 2.2%. The modes nearest Γ also stand for the longer waves that the mesh misses, so their shares, and those of the lowest frequencies, depend on the mesh. The four-phonon rates are sampled at random, so the lifetime and share of a mode that is scattered mostly that way can be far off.", "It would be 18% higher without four-phonon scattering, the same with one isotope of each element, and the same by relaxation times. Tunnelling between modes gives 47% of it, or 0.26 W/(m K), which is left out of the shares of the heat above. Our own correction for the longest sound waves, which phono3py's mesh samples poorly, gives 11% of the conductivity. In grains of 100 nm, whose walls scatter every phonon, it is 0.49 W/(m K), or 91% as much. That includes 0.26 W/(m K) of tunnelling, which was calculated again with the walls' scattering added to the modes' widths. Of the heat in those grains, tunnelling aside, half is carried below 25 cm⁻¹ and nine tenths below 207, and the lowest three branches carry 74%. With tunnelling, the conductivity within such a grain is 0.43 W/(m K) along a, 0.43 along b and 0.61 along c. Tunnelling isn't calculated again for the mean values without four-phonon scattering and with one isotope of each element, but is held at 0.26 W/(m K).", "By the fitted force constants, the lowest optical mode at Γ is 40 cm⁻¹, with 94% of its kinetic energy on In; and the lowest mode of the waves that double the cell, at M, is 22 cm⁻¹, moving the atoms mostly perpendicular to c, with 82% of its kinetic energy on In and 12% on O. Under 40 cm⁻¹ the fit can be off by tens of cm⁻¹, and can hide a weak instability. A mode can be low because its atoms are heavy, so these shares needn't show which atom is held most loosely.", "At 300 K its phonons are strongly damped. Heat then also shifts their frequencies, which is left out, and can change the value by a third or more. The widths and the four-phonon share may be too high, and the conductivity too low, since the crystal has stiff bonds, with phonons up to 1010 cm⁻¹, and where such bonds swing, as in a molecular ion, this method can overstate four-phonon scattering.", "A separate calculation of its harmonic spectrum, by frozen waves, found no imaginary mode at its own wavevectors."]}, "run_times": {"this_property": ["Drawing of randomly displaced supercells: 2 s on 4 vCPUs (AMD EPYC).", "r²SCAN single point, 90 runs: from 7 s (48 atoms, 2×2×2 k-mesh) to 32 s (80 atoms, 2×2×2 k-mesh) on 16 vCPUs (AMD EPYC), summing to 24 min.", "r²SCAN DFPT permittivity and Born charges with their ground state (16 atoms, 96 k-points, further k-points of its own for the field's response): 44 s on 16 vCPUs (AMD EPYC).", "phono3py and FourPhonon, phonon Boltzmann transport with three-phonon scattering and randomly sampled four-phonon processes, after a fit of force constants to given forces (16 atoms, 539 three-phonon q-points): 2.9 min on 16 vCPUs (AMD EPYC).", "Together these used 7.4 vCPU-hours."]}}